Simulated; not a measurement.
{"formula": "RbTl2TaTe4", "space_group": "I222", "property": "relaxed structure and formation energy", "method": {"name": "r²SCAN+rVV10", "program": "our DFT code"}, "notes": ["A learned potential took the relaxation's first steps, and DFT finished it. No distortion of lower symmetry was looked for, except any that an order of spins or orbitals brings, so the crystal may be unstable against one.", "The values with spin–orbit coupling rest on a further run, with no atom moved. All the others leave it out. In our tests on six compounds, our DFT code and VASP differed by 0.01 eV per atom on average in the coupling's effect on the formation energy.", "The hull is built from a list of measured and predicted phases of these elements, in the same method. Most of those were relaxed by a learned potential and then loosely by DFT, which in a few left the potential's cell as it was.", "In our tests the cohesive energies of 22 transition metals missed by 0.4 eV per atom on average, and a compound carries its elements' errors in proportion.", "Without spin–orbit coupling, which lowers free atoms of Tl, Pb, Bi and Po, the cohesive energy is too high.", "The states at the Fermi level are averaged over about 0.1 eV.", "The formation energy is relative to bcc Rb, hcp Tl, bcc Ta and trigonal Te.", "Our list of phases has no other structure of this formula, so none was compared."], "structure": {"cell": {"a": 7.82, "b": 8.879, "c": 9.133}, "sites": [["Rb", "2a", 0, 0, 0], ["Tl", "4j", 0, 0.5, 0.3175], ["Ta", "2c", 0, 0, 0.5], ["Te", "8k", 0.2013, 0.175, 0.6522]], "relaxed_in": "r²SCAN+rVV10", "before_relaxation": {"source": "a calculated one from the Alexandria database", "space_group": "I222", "cell": {"a": 8.139, "b": 8.984, "c": 9.36}, "sites": [["Rb", "2a", 0, 0, 0], ["Tl", "4j", 0, 0.5, 0.3092], ["Ta", "2c", 0, 0, 0.5], ["Te", "8k", 0.1936, 0.1722, 0.6528]]}}, "values": {"formation_energy_eV_per_atom": -0.476, "energy_above_hull_meV_per_atom": 94, "cohesive_energy_eV_per_atom": 3.46, "band_gap_eV": 0.0, "states_at_fermi_level_per_eV_per_atom": 0.04, "unenhanced_sommerfeld_coefficient_mJ_per_K2_per_mol_of_atoms": 0.09, "density_g_per_cm3": 6.21, "volume_Å3_per_atom": 39.63, "magnetic_order": "none", "formation_energy_with_spin_orbit_eV_per_atom": -0.453, "band_gap_with_spin_orbit_eV": 0.0, "states_at_fermi_level_with_spin_orbit_per_eV_per_atom": 0.05, "dimensions_of_bonding": 3, "is_polar": false, "nearest_neighbours_Å": {"Ta–Te": 2.61, "Tl–Te": 3.19, "Rb–Te": 3.87}, "neighbours": {"Rb": "8 Te (4 at 3.87 and 4 at 3.96 Å)", "Tl": "4 Te (2 at 3.19 and 2 at 3.30 Å) and 1 Tl at 3.33 Å [TlTe₄, with angles of 88, 97, 123 and 170°]", "Ta": "4 Te at 2.61 Å [TaTe₄ tetrahedron, angles 106 to 116°]", "Te": "1 Ta at 2.61 Å, 2 Tl at 3.19 and 3.30 Å and 2 Rb at 3.87 and 3.96 Å"}, "lowest_mixture_of_other_formulas": [{"formula": "Tl5Te3", "space_group": "I4/mcm", "share_of_atoms": 0.4, "formation_energy_eV_per_atom": -0.338, "structure_is_from": "the Materials Project"}, {"formula": "RbTaTe3", "space_group": "C222_1", "share_of_atoms": 0.25, "formation_energy_eV_per_atom": -0.701, "structure_is_from": "our own calculations"}, {"formula": "Rb3TaTe4", "space_group": "Pnma", "share_of_atoms": 0.2, "formation_energy_eV_per_atom": -0.977, "structure_is_by_analogy": true}, {"formula": "TaTe2", "space_group": "C2/m", "share_of_atoms": 0.15, "formation_energy_eV_per_atom": -0.428, "structure_is_from": "the Materials Project"}], "energy_above_that_mixture_meV_per_atom": 94}, "notes_on_the_results": {"notes": ["Through its 4 Te, Tl shares corners with 4 Tl (Tl–Te–Tl 137°) and 4 Ta. Through its 4 Te, Ta shares corners with 8 Tl. That count leaves out Rb.", "No lower state came from starting with parallel spins.", "It has no gap, as the valence and conduction bands overlap, by at least 0.24 eV.", "With spin–orbit coupling it has no gap, as the valence and conduction bands overlap by at least 0.25 eV. Without it there is none, as they overlap by at least 0.24 eV. The two overlaps come from different k-points, so a change in them needn't all be the coupling's."], "on_the_method": {"known_error": "On compounds with a large volume per atom in our tests, it missed measured formation enthalpies by 0.06 eV per atom and volumes by 1.7% on average. Its competing phases and elements may have used any of our builds. Put on one zero, their energies agreed within 0.13 meV per atom in nine of ten, but about one magnetic run in fifty ended in another state."}}, "run_times": {"relaxation_and_ground_state": ["The learned potential PET-MAD, first guess at the structure, which DFT may not use (8 atoms): 12 s on 4 vCPUs (AMD EPYC).", "Our DFT code, r²SCAN+rVV10 single point, 4 runs (8 atoms): from 12 s (108 k-points, light settings) to 32 s (108 k-points, spin-polarised, light settings) on 4 vCPUs (Intel Xeon), summing to 92 s.", "Our DFT code, r²SCAN+rVV10 relaxation, 3 runs (8 atoms): from 7 s (5×5×5 k-mesh, 5 steps) to 30 s (288 k-points, 5 steps) on 16 vCPUs, summing to 58 s.", "Our DFT code, r²SCAN+rVV10 single point with band energies, 2 runs (8 atoms, 144 k-points): 27 s (bands at 153 k-points) and 41 s (bands at 433 k-points) on 16 vCPUs (Intel Xeon).", "Our DFT code, r²SCAN+rVV10 single point with band energies (8 atoms, 144 k-points, bands at 8 k-points): 26 s on 4 vCPUs (Intel Xeon).", "Our DFT code, r²SCAN+rVV10 single point with density of states (8 atoms, 4×4×4 k-mesh, 8×8×8 k-mesh for the density of states): 21 s on 16 vCPUs (Intel Xeon).", "Our DFT code, r²SCAN+rVV10+SOC single point with density of states (8 atoms, 4×4×4 k-mesh, 8×8×8 k-mesh for the density of states): 33 s on 16 vCPUs (Intel Xeon).", "Our DFT code, r²SCAN+rVV10+SOC single point with band energies (8 atoms, 4×4×4 k-mesh, bands at 10 k-points): 25 s on 16 vCPUs (Intel Xeon).", "Together these used 63 vCPU-minutes."]}}